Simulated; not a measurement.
{"formula": "CuPtWO6", "space_group": "Pc", "property": "magnetic ground state among collinear orders", "method": {"name": "r²SCAN+U (U = 3 eV on Cu and 3 eV on W)", "program": "dft", "known_error": "It can choose the wrong order, or give one to a crystal that really has none, and on three antiferromagnets of divalent Cu in our tests, r²SCAN with a U made the strongest coupling 1.3 to 1.9 times the measured one. Its competing phases and elements may have used any of our builds. Put on one zero, their energies agreed within 0.13 meV per atom in nine of ten, but about one magnetic run in fifty ended in another state."}, "notes": ["The moments are spins alone, and a site's is that within a sphere whose radius is about 0.4 of its atom's shortest bond.", "A label such as O1 counts that element's sites, in the structure's order.", "The values with spin–orbit coupling rest on a further run, with no atom moved and the spins started along c. All the others leave it out.", "In our tests on ten oxides and oxychlorides of divalent Cu, the gap in r²SCAN with a U missed measured ones by 0.4 eV on average, and was from 1.0 too narrow to 0.4 too wide.", "Where Cu is beyond divalent, the gap and the moments can be false: r²SCAN with a U gave both to LaCuO₃, whose films are paramagnetic metals (Wang et al., arXiv:2504.07369, 2025).", "With a U, an order of the d orbitals can distort a crystal far more than it really does."], "caution": "Some of these results are doubtful; see the notes after them.", "values": {"magnetic_order": "antiferromagnetic", "kind_of_order_is_decided_in_this_method": true, "net_moment_μB_per_formula_unit": 0.0, "site_moments_μB": {"Cu": [0.72, -0.72], "O1": [0.06, -0.06], "O6": [0.07, -0.07]}, "with_spin_orbit": {"sizes_of_spin_moments_μB": {"Cu": 0.72}}, "without_it_on_the_same_k_points": {"sizes_of_spin_moments_μB": {"Cu": 0.72}}, "list_of_orders": [{"order": "the ground state's order (spins opposed in none of the Cu–Cu pairs at 4.63 Å, all at 4.64 Å and half at 5.58 Å)", "energy_meV_per_magnetic_atom": -4.2}, {"order": "spins opposed in all of the Cu–Cu pairs at 4.63 Å, none at 4.64 Å and none at 5.58 Å", "energy_meV_per_magnetic_atom": -4.2}, {"order": "spins opposed in all of the Cu–Cu pairs at 4.63 Å, none at 4.64 Å and half at 5.58 Å", "energy_meV_per_magnetic_atom": -3.6}, {"order": "spins opposed in all of the Cu–Cu pairs at 4.63 Å, none at 4.64 Å and all at 5.58 Å", "energy_meV_per_magnetic_atom": -3.1}, {"order": "parallel spins", "energy_meV_per_magnetic_atom": 0}]}, "structure": {"cell": {"a": 4.626, "b": 4.642, "c": 10.158, "beta": 115.61}, "sites": [["Cu", "2a", 0, 0.2504, 0], ["Pt", "2a", 0.3257, 0.2359, 0.3307], ["W", "2a", 0.6668, 0.2601, 0.6694], ["O", "2a", 0.0201, 0.0716, 0.8258], ["O", "2a", 0.3202, 0.4413, 0.5042], ["O", "2a", 0.3793, 0.0267, 0.1722], ["O", "2a", 0.6066, 0.4718, 0.8104], ["O", "2a", 0.6952, 0.0695, 0.5059], ["O", "2a", 0.9656, 0.433, 0.1639]], "relaxed_in": "r²SCAN+U (U = 3 eV on Cu and 3 eV on W)", "starting_structure": "a calculated one from the Alexandria database"}, "ground_state": {"method": "r²SCAN+U", "program": "dft", "energy_above_hull_meV_per_atom": 70}, "notes_on_the_results": {"notes": ["By their coarse meshes of k-points, the list's energies can be several meV off.", "The crystal's relaxation began in space group P4_2nm with 18 atoms in the primitive cell, and didn't keep that symmetry.", "Spins are parallel out to 4.63 Å, and opposed in all of the Cu–Cu pairs at 4.64 Å and in half at 5.58 Å. The spins form (010) layers 2.3 Å apart, two up and two down. In the usual tetragonal axes of the undistorted crystal, they are (100) layers.", "This is the lowest state found from 13 collinear starts. The list's distances and energies, per Cu, are from rougher runs with fewer k-points, on the structure relaxed from parallel spins. With the full k-points, and relaxed only where that promised a gain, this state lies 4.2 meV per Cu below parallel spins. Relaxing this order promised next to no gain, so its structure is the one to which the parallel start relaxed. The list leaves out further states, from +0.1 up.", "The electrons with a U may settle in several states, and this is the lowest that a search found in this cell. The orbitals with a U have less symmetry than the starting structure, and the atoms were free to follow."]}}